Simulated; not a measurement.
{"formula": "SrCuSbS3", "space_group": "P2_1/m", "property": "effective masses", "method": {"name": "r²SCAN without spin–orbit coupling or phonons, as the bare bands' conductivity masses, averaged over each edge's carriers at 300 K", "program": "The DFT code and BoltzTraP2 26.3.1", "known_error": "In our tests against HSE06 with spin–orbit coupling, r²SCAN's mean masses were 8% off for the electrons of 12 semiconductors and 13% off for the holes of nine, which were mostly too light."}, "notes": ["A carrier's mass is the harmonic mean over directions.", "The distance to the next band is the least at one k-point, among the states within 0.1 eV of the edge.", "Spin–orbit coupling on its heavy atoms can change the masses markedly.", "Values are capped at 50 mₑ. A heavier mass is only rough, and the interpolation's noise can make it far too light.", "Coordinates of k are in the reciprocal axes of the conventional cell.", "The remaining notes are on the crystal's structure and ground state.", "r²SCAN puts Cu's and Ag's filled d levels too high, so such a compound's gap is typically 0.6 to 1.1 eV too narrow, and can close."], "structure": {"cell": {"a": 8.35, "b": 3.933, "c": 8.609, "beta": 103.45}, "sites": [["Sr", "2e", 0.183, 0.25, 0.2393], ["Cu", "2e", 0.0802, 0.25, 0.5842], ["Sb", "2e", 0.6675, 0.25, 0.1638], ["S", "2e", 0.1089, 0.25, 0.8659], ["S", "2e", 0.5661, 0.25, 0.8347], ["S", "2e", 0.7895, 0.25, 0.4878]], "relaxed_in": "r²SCAN", "starting_structure": "a calculated one from the Alexandria database"}, "values": {"electron_mass_mₑ": 0.43, "electron_masses_by_direction_mₑ": {"along b": 0.19, "at 3° from a": 0.62, "at 3° from the normal to the ab plane": 16}, "electron_density_of_states_mass_mₑ": 1.1, "effective_density_of_conduction_states_at_300_K_per_cm3": 3e+19, "conduction_bottom_at": "near k = (0.51, 0, −0.16)", "distance_to_the_next_conduction_band_eV": 0.36, "hole_mass_mₑ": 1.6, "hole_masses_by_direction_mₑ": {"along b": 0.55, "at 18° from c": "over 50", "at 18° from the normal to the bc plane": "over 50"}, "hole_density_of_states_mass_mₑ": 5.2, "effective_density_of_valence_states_at_300_K_per_cm3": 3e+20, "valence_top_at": "zone-boundary point k = (0, 0, 0.5)", "distance_to_the_next_valence_band_eV": 0.13}, "ground_state": {"method": "r²SCAN", "program": "dft", "energy_above_hull_meV_per_atom": 85, "magnetic_order": "none"}, "notes_on_the_results": {"notes": ["Holes, whose edge lies at the zone-boundary point k = (0, 0, 0.5): 0.55 mₑ along b, 59 at 18° from c and 93 at 18° from the normal to the bc plane, with a harmonic mean of 1.63. Their density-of-states mass, with all bands and valleys, is 5.22 mₑ. At the edge's own wavevector, the next band lies 0.30 eV lower. Among the states within 0.1 eV of the edge, that vertical distance falls to about 0.13 eV.", "The remaining notes are on the crystal's structure and ground state.", "Another structure of this formula, one built by analogy with a form of BaCuSbS₃, in space group Pbam, lies 82 meV per atom below the crystal."]}, "run_times": {"this_property": ["r²SCAN single point with band energies, 6 runs (12 atoms, 36 k-points): from 8 s (bands at 183 k-points) to 18 s (bands at 320 k-points) on 16 vCPUs (AMD EPYC), summing to 75 s.", "r²SCAN single point with band energies (12 atoms, 36 k-points, bands at 1 k-point): 9 s on 4 vCPUs (AMD EPYC).", "BoltzTraP2, band interpolation and Boltzmann transport (12 atoms, 4 bands, 726 irreducible k-points): 26 s on 4 vCPUs (AMD EPYC).", "Together these used 22 vCPU-minutes."]}}